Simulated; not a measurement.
{"formula": "LiPaSe2", "space_group": "R-3m", "property": "relaxed structure and formation energy", "method": {"name": "r²SCAN", "program": "dft", "known_error": "On compounds of Pa to Cm in our tests, with or without rVV10, it missed over 50 measured formation enthalpies by 0.07 to 0.08 eV per atom and 147 volumes by 2.2% on average. Its competing phases and elements may have used any of our builds. Put on one zero, their energies agreed within 0.13 meV per atom in nine of ten, but about one magnetic run in fifty ended in another state."}, "notes": ["A learned potential took the relaxation's first steps, and DFT finished it. No distortion of lower symmetry was looked for, except any that an order of spins or orbitals brings, so the crystal may be unstable against one.", "The values with spin–orbit coupling rest on a further run, with no atom moved and the spins started along c. All the others leave it out. With Pa to Cm we haven't tested the coupling's effect on the formation energy against measurement, and it can differ much between functionals and between programs.", "The hull is built from a list of measured and predicted phases of these elements, in the same method. Most of those were relaxed by a learned potential and then loosely by DFT, which in a few left the potential's cell as it was.", "In our tests the cohesive energies of Th to Cm missed by up to 1 eV per atom.", "The states at the Fermi level are averaged over about 0.1 eV.", "The formation energy is relative to bcc Li, tetragonal Pa and trigonal Se.", "Our list of phases has no other structure of this formula, so none was compared.", "Few compounds of Pa have been made, so a missing competing phase is likelier than usual.", "A partly filled 5f shell has several states in r²SCAN, and a calculation can end in one that is up to 0.1 eV per atom above the lowest, with another gap and another ranking of the magnetic orders.", "The moments on protactinium are the spins alone, without the orbital moment, which opposes the spin and is usually as large or larger. The real moments on protactinium, and their order, may be quite different, or they may vanish.", "Protactinium has no stable isotope, so this crystal is radioactive.", "r²SCAN puts the filled 5f levels of protactinium too high and the empty ones too low, which can close a gap.", "r²SCAN can give a metal moments that are too large, or that the real one lacks, and can choose the wrong order."], "caution": "Some of these results are doubtful; see the notes after them.", "structure": {"cell": {"a": 3.949, "c": 20.556}, "sites": [["Li", "3a", 0, 0, 0], ["Pa", "3b", 0, 0, 0.5], ["Se", "6c", 0, 0, 0.2555]], "relaxed_in": "r²SCAN", "before_relaxation": {"source": "a calculated one from the Alexandria database", "space_group": "R-3m", "cell": {"a": 3.967, "c": 20.314}, "sites": [["Li", "3a", 0, 0, 0], ["Pa", "3b", 0, 0, 0.5], ["Se", "6c", 0, 0, 0.2551]]}}, "values": {"formation_energy_eV_per_atom": -1.495, "energy_above_hull_meV_per_atom": 38, "cohesive_energy_eV_per_atom": 4.75, "band_gap_eV": 0.0, "states_at_fermi_level_per_eV_per_atom": 0.47, "unenhanced_sommerfeld_coefficient_mJ_per_K2_per_mol_of_atoms": 1.11, "density_g_per_cm3": 7.11, "volume_Å3_per_atom": 23.13, "magnetic_order": "antiferromagnetic", "kind_of_order_is_decided_in_this_method": false, "net_moment_μB_per_formula_unit": 0.0, "formation_energy_with_spin_orbit_eV_per_atom": -1.493, "band_gap_with_spin_orbit_eV": 0.0, "states_at_fermi_level_with_spin_orbit_per_eV_per_atom": 0.68, "dimensions_of_bonding": 3, "is_polar": false, "nearest_neighbours_Å": {"Li–Se": 2.78, "Pa–Se": 2.92}, "neighbours": {"Li": "6 Se at 2.78 Å [LiSe₆ octahedron]", "Pa": "6 Se at 2.92 Å [PaSe₆ octahedron, angles 85 to 95°]", "Se": "3 Li at 2.78 Å and 3 Pa at 2.92 Å"}, "shortest_distances_of_other_pairs_Å": {"Li–Li": 3.95, "Pa–Pa": 3.95}, "lowest_mixture_of_other_formulas": [{"formula": "Pa2Se3", "space_group": "Pnma", "share_of_atoms": 0.625, "formation_energy_eV_per_atom": -1.596, "structure_is_by_analogy": true}, {"formula": "Li2Se", "space_group": "Fm-3m", "share_of_atoms": 0.375, "formation_energy_eV_per_atom": -1.429, "structure_is_from": "the Materials Project"}], "energy_above_that_mixture_meV_per_atom": 38}, "notes_on_the_results": {"notes": ["Through its 6 Se, Li shares edges with 6 Li and 6 Pa, and corners with 6 Pa. Through its 6 Se, Pa shares edges with 6 Li and 6 Pa, and corners with 6 Li.", "The magnetic order is undecided, since the lowest states are too close to rank with confidence.", "Spin–orbit coupling's change in the states at the Fermi level is so large that it may come from a sharp peak in the density of states, and is then unreliable."]}, "run_times": {"relaxation_and_ground_state": ["The learned potential PET-MAD, first guess at the structure, which DFT may not use (4 atoms): 8 s on 4 vCPUs (AMD EPYC).", "r²SCAN single point, 12 runs: from 5 s (4 atoms, 256 k-points, spin-polarised, light settings) to 18 s (16 atoms, 64 k-points, spin-polarised, light settings) on 4 vCPUs (Intel Xeon), summing to 1.8 min.", "r²SCAN single point, 12 runs (spin-polarised): from 9 s (8 atoms, 128 k-points, light settings) to 45 s (16 atoms, 676 k-points) on 16 vCPUs (Intel Xeon), summing to 4.1 min.", "r²SCAN relaxation (4 atoms, 500 k-points, spin-polarised, 5 steps): 21 s on 4 vCPUs (Intel Xeon).", "r²SCAN relaxation, 3 runs (spin-polarised): from 25 s (8 atoms, 225 k-points, 6 steps) to 75 s (8 atoms, 1,352 k-points, 4 steps) on 16 vCPUs (Intel Xeon), summing to 2.2 min.", "r²SCAN single point with band energies (16 atoms, 676 k-points, bands at 72 k-points, spin-polarised): 86 s on 16 vCPUs (Intel Xeon).", "r²SCAN single point with density of states (16 atoms, 64 k-points, 512-point k-mesh for the density of states, spin-polarised): 21 s on 16 vCPUs (Intel Xeon).", "r²SCAN+SOC single point with density of states (16 atoms, 64 k-points, 512-point k-mesh for the density of states): 2.0 min on 16 vCPUs (Intel Xeon).", "Together these used 2.9 vCPU-hours."]}}